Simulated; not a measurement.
{"formula": "Cu2CdSiSe3S", "space_group": "Cm", "property": "self-trapping of a carrier as a small polaron", "of": {"carrier": "electron"}, "method": {"name": "r²SCAN supercell at one k-point, searched from several distortions in PBEsol, with the carrier's self-interaction avoided by taking its energy from an orbital of the distorted, neutral cell and its forces from a run with a twentieth of it", "program": "VASP 6.6.1, with our DFT code for the permittivities", "known_error": "In 34 cases in oxides and halides, of which only three were free holes, it agreed with measurement on whether a carrier traps itself."}, "notes": ["A starting distortion around a single atom was calculated for Cd, Si and Cu, and for no other element.", "Only a few of the crystal's bonds and sites were distorted, so a trap elsewhere isn't ruled out.", "The remaining notes are on the crystal's structure and ground state.", "r²SCAN puts Cu's and Ag's filled d levels too high, so such a compound's gap is typically 0.6 to 1.1 eV too narrow, and can close."], "values": {"trapping_energy_eV": 0.0}, "structure": {"cell": {"a": 7.996, "b": 8.022, "c": 6.658, "beta": 126.3}, "sites": [["Cu", "4b", 0, 0.2357, 0], ["Cd", "2a", 0.4883, 0, 0.4791], ["Si", "2a", 0.9994, 0, 0.4806], ["Se", "2a", 0.6423, 0, 0.2172], ["Se", "4b", 0.1274, 0.2235, 0.7484], ["S", "2a", 0.0897, 0, 0.2321]], "relaxed_in": "r²SCAN", "starting_structure": "a calculated one from the Open Quantum Materials Database"}, "ground_state": {"method": "r²SCAN", "program": "our DFT code", "energy_above_hull_meV_per_atom": 7, "magnetic_order": "none"}, "notes_on_the_results": {"notes": ["The supercell has 48 atoms, and its images lie 10.4 Å apart. In that cell, at one mean-value k-point, away from Γ, VASP relaxed three starting distortions with PBEsol, in which none bound the electron, and then the likeliest of them with r²SCAN. In r²SCAN, at that k-point, the undistorted cell's lowest empty orbital is 32% on Cd, 30% on Se, 17% on Si, 11% on Cu and 11% on S, counting only what lies within spheres about the atoms, which would miss much of it if it is s-like.", "No self-trapped electron was found. From the likeliest starting structure it spread too far to count as localised in both functionals, even when the forces that it exerts on the atoms were artificially increased. So the trapping energy is given as 0. A large polaron, wider than the cell, isn't ruled out."]}, "run_times": {"this_property": ["Our DFT code, r²SCAN single point (8 atoms, 60 k-points): 9 s on 4 vCPUs (AMD EPYC).", "Our DFT code, r²SCAN DFPT Γ-point phonons, permittivity and Born charges with their ground state (8 atoms, 128 k-points, 432-point k-mesh for the density and further k-points of its own for the field's response): 2.2 min on 16 vCPUs (AMD EPYC).", "pydefect, finite-size charge corrections: 3 s on 4 vCPUs (Intel Xeon)."]}}